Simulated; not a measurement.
{"formula": "Co2Ga", "space_group": "Pnma", "property": "magnetocrystalline anisotropy and orbital moments", "method": {"name": "r²SCAN with spin–orbit coupling, in the projected form, by second variation, summed by tetrahedra, without the spins' canting", "program": "dft", "known_error": "On 20 ferromagnetic metals in our tests, given their measured structures and orders, it had the measured easy direction for 16 and the anisotropy constant within a factor of two for 10, but another order can reverse its sign. r²SCAN has no unique form for spins that can tilt. On 60 random magnets with small cells, in the DFT code but with smearing, older PAW data and coarser k-meshes, the spin–orbit part in its multicollinear form, which we trust less, differed from the projected form's by a median of 21%, and had the other sign for 6."}, "notes": ["The anisotropy field is 2K/M, the magnetic hardness is √(K/μ₀M²), and the bound on the energy product is for a coercivity as large as that field.", "The anisotropy is for 0 K, and includes the dipolar energy. We haven't tested the orbital moments against measurements.", "An element's sites are numbered as they come in the structure.", "The remaining notes are on the crystal's structure and ground state.", "r²SCAN puts the magnetic metals Cr, Fe and Co too low in energy beside many of their compounds, so one that has been made can seem unstable, most of all where that element is among its competing phases.", "r²SCAN can give a metal moments that are too large, or that the real one lacks, and can choose the wrong order."], "values": {"anisotropy_constant_MJ_per_m3": 0.24, "anisotropy_energy_meV_per_magnetic_atom": 0.027, "easy_axis": "b", "hard_axis": "c", "direction_is_clear_of_the_k_point_error": true, "anisotropy_field_T": 0.61, "magnetic_hardness_parameter": 0.56, "bound_on_the_energy_product_kJ_per_m3": 192, "spin_magnetisation_T": 0.98, "orbital_moments_μB": {"spins along b": {"Co1": 0.061, "Co2": 0.065}, "spins along a": {"Co1": 0.066, "Co2": 0.064}}}, "structure": {"cell": {"a": 5.107, "b": 3.682, "c": 7.61}, "sites": [["Co", "4c", 0.0926, 0.25, 0.2429], ["Co", "4c", 0.1405, 0.25, 0.5766], ["Ga", "4c", 0.1537, 0.25, 0.9056]], "relaxed_in": "r²SCAN", "starting_structure": "a calculated one from the Alexandria database"}, "ground_state": {"method": "r²SCAN", "program": "dft", "energy_above_hull_meV_per_atom": 62, "magnetic_order": "ferromagnetic"}, "notes_on_the_results": {"notes": ["Spin–orbit coupling is added to the collinear state by second variation. In r²SCAN the spin moments within atomic spheres are Co1 1.58, Co2 1.58, Ga −0.04 μB.", "The easiest direction is b. Spins along a cost 0.0268 meV per magnetic atom more, and along c, the hardest, 0.0689. The barrier between the first two is K = 0.240 MJ/m³, to within about 0.016 from the k-points and how they are summed.", "In meV per magnetic atom, the energy along a less that along b is made of +0.0255 from spin–orbit coupling in second variation with smearing, −0.0009 from removing the smearing and +0.0022 from the dipolar fields between the atoms (without a sample's shape). Half the change in each element's spin–orbit energy is Co +0.0182, Ga +0.0081. That splits what two elements cause together equally between them, and would add up to the first part if second order were exact.", "Orbital moments are means over a site's atoms, projected on orthogonalised (Löwdin) atomic orbitals, in second variation, and positive where parallel to the atom's spin.", "The dipolar part is summed over the spin density of the run without spin–orbit coupling. It leaves out each atom's field on itself, taking an atom to be all the points that lie nearest to it. With touching spheres as the atoms, it would be +0.0024 meV per magnetic atom, in place of +0.0022.", "In its projected form, r²SCAN sees the spin density only along the direction that is being tested, so a tilt of the spins away from that direction has no exchange field. Symmetry lets the spins cant when they lie along some of these directions. The projected form leaves out the energy of that canting, which can exceed the whole anisotropy, and reverse its sign.", "The finest k-mesh has 2,880 points. The directions' energies are summed on it by tetrahedra, which have no smearing but converge more slowly with the k-mesh. The density, the spin and orbital moments and the elements' shares have a Gaussian smearing of 0.1 eV. The PAW data and the cutoff, of 561 eV, are the defaults of the DFT code."]}, "run_times": {"this_property": ["r²SCAN single point (12 atoms, 360 k-points, spin-polarised): 46 s on 8 vCPUs (Intel Xeon).", "NumPy and SciPy, dipolar sum over the spin density: 6 s on 8 vCPUs (Intel Xeon).", "r²SCAN single point with force-theorem magnetic anisotropy, continued from the converged state (12 atoms, 360 k-points, 2,880-point k-mesh for the non-self-consistent bands, spin-polarised): 9.4 min on 8 vCPUs (Intel Xeon).", "Together these used 82 vCPU-minutes."]}}